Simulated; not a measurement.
{"formula": "MoFe2", "space_group": "P6_3/mmc", "property": "electric field gradients and quadrupole couplings", "method": {"name": "r²SCAN", "program": "dft", "known_error": "In our tests on 74 crystals, none a known magnet or with a U, 83 quadrupole couplings lay typically 10% from the measured ones, but small ones can be far off, and in four salts with nearly degenerate d orbitals Fe's Mössbauer splittings were mostly 1.6 to 3 times too large."}, "notes": ["The gradients are for atoms at rest. Vzz is the tensor's principal value of largest size. A coupling is the size of eQVzz/h, for the isotope's tabulated quadrupole moment Q (Stone, IAEA, INDC(NDS)-0833, 2021). A site's number counts its element's sites in the structure's order.", "The gradients are those of the magnetic state, whose order, uneven filling of the orbitals or slight distortion can give a site a gradient or an asymmetry that the structure's symmetry forbids. Where it makes a site's atoms differ, the largest is given. An NQR line leaves out the hyperfine field of that order, which would split it.", "The remaining notes are on the crystal's structure and ground state.", "r²SCAN puts the magnetic metals Cr, Fe and Co too low in energy beside many of their compounds, so one that has been made can seem unstable, most of all where that element is among its competing phases.", "r²SCAN can give a metal moments that are too large, or that the real one lacks, and can choose the wrong order."], "caution": "Some of these results are doubtful; see the notes after them.", "structure": {"cell": {"a": 4.804, "c": 7.828}, "sites": [["Mo", "4f", "1/3", "2/3", 0.0607], ["Fe", "2a", 0, 0, 0], ["Fe", "6h", 0.8304, 0.6608, 0.25]], "relaxed_in": "r²SCAN", "starting_structure": "a calculated one from the Materials Project"}, "values": {"sites": {"Mo": {"Vzz_1e21_V_per_m2": -0.94, "asymmetry": 0.0, "Vzz_axis": "along c (towards a neighbouring Mo)", "isotope": "95Mo", "quadrupole_coupling_size_MHz": 0.497, "highest_NQR_line_MHz": 0.149}, "Fe1": {"Vzz_1e21_V_per_m2": -5.01, "asymmetry": 0.0}, "Fe2": {"Vzz_1e21_V_per_m2": -3.71, "asymmetry": 0.29}}}, "ground_state": {"method": "r²SCAN", "program": "dft", "energy_above_hull_meV_per_atom": 141, "magnetic_order": "ferromagnetic"}, "notes_on_the_results": {"notes": ["By Löwdin's projections, Mo's d orbitals hold 5.40 electrons, and dxy + dx²−y² − (dxz + dyz)/2 − dz² is −0.03, with z along the axis of Vzz. These counts move charge from anions to cations, so they compare only between sites with like neighbours, and to about 0.03 electron. A positive imbalance makes Vzz more positive, but uneven p orbitals, which aren't counted, often outweigh it.", "At Fe1 and Fe2, a coarser mesh of k-points may change the gradient by up to a quarter, or by 0.04 × 10²¹ V/m² where it is small."]}, "run_times": {"this_property": ["r²SCAN single point with electric field gradients, 2 runs (12 atoms, spin-polarised): 18 s (700 k-points) and 34 s (1,352 k-points) on 16 vCPUs (AMD EPYC).", "r²SCAN single point (12 atoms, 700 k-points, spin-polarised): 27 s on 16 vCPUs (AMD EPYC).", "Together these used 21 vCPU-minutes."]}}